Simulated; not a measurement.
{"formula": "BaBe(AsO4)F", "space_group": "Cc", "property": "electric field gradients and quadrupole couplings", "method": {"name": "r²SCAN", "program": "dft", "known_error": "In our tests on 74 crystals, 83 quadrupole couplings of various elements lay typically 10% from the measured ones, and within 25% four times in five, though small ones can be far off."}, "notes": ["The gradients are for atoms at rest. Vzz is the tensor's principal value of largest size. A coupling is the size of eQVzz/h, for the isotope's tabulated quadrupole moment Q (Stone, IAEA, INDC(NDS)-0833, 2021). A site's number counts its element's sites in the structure's order.", "The remaining notes are on the crystal's structure and ground state.", "The gap in r²SCAN is typically 20 to 30% too narrow, by our tests."], "structure": {"cell": {"a": 7.017, "b": 7.029, "c": 9.272, "beta": 111.22}, "sites": [["Ba", "4a", 0, 0.1254, 0], ["Be", "4a", 0.0918, 0.3751, 0.661], ["As", "4a", 0.4336, 0.134, 0.8329], ["O", "4a", 0.0229, 0.4176, 0.8065], ["O", "4a", 0.1001, 0.1954, 0.336], ["O", "4a", 0.2068, 0.1704, 0.6872], ["O", "4a", 0.3923, 0.1302, 0.002], ["F", "4a", 0.2382, 0.4661, 0.1447]], "relaxed_in": "r²SCAN", "starting_structure": "a calculated one from the Open Quantum Materials Database"}, "values": {"sites": {"Ba": {"Vzz_1e21_V_per_m2": 9.91, "asymmetry": 0.6, "isotope": "137Ba", "quadrupole_coupling_size_MHz": 56.6, "highest_NQR_line_MHz": 29.9}, "Be": {"Vzz_1e21_V_per_m2": 0.045, "asymmetry": 0.38, "isotope": "9Be", "quadrupole_coupling_size_MHz": 0.058, "highest_NQR_line_MHz": 0.029}, "As": {"Vzz_1e21_V_per_m2": -3.98, "asymmetry": 0.09, "Vzz_axis": "towards a neighbouring O", "isotope": "75As", "quadrupole_coupling_size_MHz": 29.9, "highest_NQR_line_MHz": 15.0}, "O1": {"Vzz_1e21_V_per_m2": 12.3, "asymmetry": 0.23, "isotope": "17O", "quadrupole_coupling_size_MHz": 7.59, "highest_NQR_line_MHz": 2.25}, "O2": {"Vzz_1e21_V_per_m2": 12.7, "asymmetry": 0.01, "isotope": "17O", "quadrupole_coupling_size_MHz": 7.89, "highest_NQR_line_MHz": 2.37}, "O3": {"Vzz_1e21_V_per_m2": 12.2, "asymmetry": 0.22, "isotope": "17O", "quadrupole_coupling_size_MHz": 7.56, "highest_NQR_line_MHz": 2.24}, "O4": {"Vzz_1e21_V_per_m2": 12.2, "asymmetry": 0.23, "isotope": "17O", "quadrupole_coupling_size_MHz": 7.53, "highest_NQR_line_MHz": 2.23}, "F": {"Vzz_1e21_V_per_m2": 4.58, "asymmetry": 0.19}}}, "ground_state": {"method": "r²SCAN", "program": "dft", "energy_above_hull_meV_per_atom": 0, "magnetic_order": "none"}, "notes_on_the_results": {"notes": ["Among the atoms of As, Vzz lies along 2 different directions.", "By Löwdin's projections, As's p orbital along the axis of Vzz holds 0.66 electrons, and the two across it 0.67 each on average. These counts move charge from anions to cations, so they compare only between sites with like neighbours, and to about 0.03 electron. In our tests an imbalance of under 0.2 electron followed the gradient poorly."]}, "run_times": {"this_property": ["r²SCAN single point with electric field gradients (16 atoms, 192 k-points): 15 s on 16 vCPUs (Intel Xeon).", "r²SCAN single point (16 atoms, 192 k-points): 22 s on 16 vCPUs (Intel Xeon).", "Together these used 9.9 vCPU-minutes."]}}